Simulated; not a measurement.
{"material": "Hg₀.₁₈₇₅Cd₀.₈₁₂₅Se₀.₈₇₅Te₀.₁₂₅/Al₀.₈₁₂₅Ga₀.₁₈₇₅Sb on GaSb(110)", "family": "junctions between semiconductors of different families", "design": {"substrate": "GaSb", "face": "110", "first": "Hg0.1875Cd0.8125Se0.875Te0.125", "second": "Al0.8125Ga0.1875Sb"}, "junction": "Hg₀.₁₈₇₅Cd₀.₈₁₂₅Se₀.₈₇₅Te₀.₁₂₅/Al₀.₈₁₂₅Ga₀.₁₈₇₅Sb on GaSb(110)", "substrate": "GaSb", "face": "110", "method": "VASP. Each layer is strained to the substrate's lattice and relaxed in r²SCAN+rVV10. Its band edges are HSE06's, plus the shift that spin–orbit coupling gives the valence edge in r²SCAN. A superlattice of the two, relaxed in r²SCAN, lines them up. An alloy's conduction edge is the centre of its lowest unfolded valley. Its valence edge comes from the centre of its cell's three top levels, split again by the standard three-band formula, with its parents' calculated splitting under this strain and the cell's own strength of spin–orbit coupling.", "check_against_measurements": {"summary": "Against 14 measured junctions between families, the barrier for holes missed by 0.38 eV on average and by up to 0.75. Ten have germanium or its tin alloy as one side, six of them from one laboratory, and all ten steps came out too large in size. Only two join a III–V to a II–VI, and both came out about 0.2 eV too small. The other two, with silicon and copper chloride, came out 0.6 eV too small, and silicon-rich layers were left out of these rules after that was seen. Ten were measured on (001), where the offset depends on the interface's make-up, and all were calculated on (110). Barriers for electrons missed by 0.34 on average, their changes were no better than predicting none, and the gaps weren't scored.", "properties": {"barrier for holes": {"bar": "missed, with values 0.38 eV off on average against a bar of 0.34, though its error in a change is 0.17 where predicting no change has 0.49", "least_change_taken_as_resolved": "0.65 eV"}}, "failed": {"barrier for electrons": "an error in a change of 0.34 eV, against a bar of 0.17 and 0.33 for predicting no change"}}, "limits": "The atoms are at rest and the interfaces abrupt. Each layer is taken as coherent and uniform, whether or not it could be grown so. This method's gaps are mostly too small, by up to about 0.3 eV in cubic III–V compounds, 0.5 in cubic II–VI ones and 0.9 in ZnO, so it can close a narrow gap that is really open. Real interfaces between families mix and dope each other, which is left out. Against the centre of the top levels in cells of 256 atoms, in r²SCAN without spin–orbit coupling, an alloy's valence edge was mostly within 0.04 eV, but up to 0.12 too low in alloys of very unlike anions, whose highest, partly localised level lay up to 0.18 above it. The small cell also mixes the valleys, so the conduction edge can lie 0.3 eV above the cell's lowest level, and is then uncertain by about 0.1.", "definition": "A barrier is the step in energy that a carrier meets in passing from the first layer into the second, as the mean of the superlattice's two interfaces. For electrons it is the second layer's conduction edge less the first's, and for holes the first layer's valence edge less the second's.", "barriers_eV": {"HSE06": {"electrons": 1.381, "holes": -0.868}, "HSE06 with spin–orbit coupling": {"electrons": 1.381, "holes": -0.934}}, "alignment_as_calculated": "of type III (a broken gap), with electrons in the first layer and holes in the second, whose edges overlap by 0.02 eV (within the method's error of touching)", "first_layer": {"material": "Hg0.1875Cd0.8125Se0.875Te0.125", "cell": "one special quasirandom structure of 32 atoms", "unstrained_a_by_Vegards_law_A": 6.175, "mean_strain_in_plane_percent": -1.07, "strain_along_growth_axis_percent": 1.13, "mean_tensile_stress_in_plane_GPa": -0.8, "mean_bond_lengths_A": {"Cd–Se": 2.645, "Cd–Te": 2.782, "Hg–Se": 2.668, "Hg–Te": 2.781}, "band_gap_eV": {"HSE06": 1.043, "HSE06 with spin–orbit coupling": 0.912}, "HSE06_valleys_above_conduction_edge_eV": {"Γ": [0.0], "L": [1.86, 1.84, 1.72, 1.71], "X": [2.63, 2.64, 2.55], "Δ": [2.72, 2.71, 2.62]}, "splitting_of_top_two_valence_bands_from_its_parents_under_this_strain_eV": 0.058, "small_cells_own_highest_level_above_the_valence_edge_eV": -0.004, "structure_before_relaxing": {"cell_A": [[8.639, 0.0, 0.0], [0.0, 12.218, 0.0], [0.0, 0.0, 8.789]], "symbols": ["Hg", "Se", "Hg", "Se", "Cd", "Se", "Cd", "Se", "Cd", "Se", "Hg", "Se", "Cd", "Se", "Cd", "Te", "Cd", "Se", "Cd", "Se", "Cd", "Se", "Cd", "Se", "Cd", "Se", "Cd", "Se", "Cd", "Te", "Cd", "Se"], "positions_A": [[0.0, 0.0, 1.099], [0.0, 1.527, 3.296], [2.16, 3.054, 3.296], [2.16, 4.582, 1.099], [0.0, 0.0, 5.493], [0.0, 1.527, 7.691], [2.16, 3.054, 7.691], [2.16, 4.582, 5.493], [0.0, 6.109, 1.099], [0.0, 7.636, 3.296], [2.16, 9.164, 3.296], [2.16, 10.691, 1.099], [0.0, 6.109, 5.493], [0.0, 7.636, 7.691], [2.16, 9.164, 7.691], [2.16, 10.691, 5.493], [4.32, 0.0, 1.099], [4.32, 1.527, 3.296], [6.48, 3.054, 3.296], [6.48, 4.582, 1.099], [4.32, 0.0, 5.493], [4.32, 1.527, 7.691], [6.48, 3.054, 7.691], [6.48, 4.582, 5.493], [4.32, 6.109, 1.099], [4.32, 7.636, 3.296], [6.48, 9.164, 3.296], [6.48, 10.691, 1.099], [4.32, 6.109, 5.493], [4.32, 7.636, 7.691], [6.48, 9.164, 7.691], [6.48, 10.691, 5.493]]}, "structure_after_relaxing": {"cell_A": [[8.639, 0.0, 0.0], [0.0, 12.218, 0.0], [0.0, 0.0, 8.832]], "symbols": ["Hg", "Se", "Hg", "Se", "Cd", "Se", "Cd", "Se", "Cd", "Se", "Hg", "Se", "Cd", "Se", "Cd", "Te", "Cd", "Se", "Cd", "Se", "Cd", "Se", "Cd", "Se", "Cd", "Se", "Cd", "Se", "Cd", "Te", "Cd", "Se"], "positions_A": [[-0.008, 0.032, 1.099], [-0.03, 1.541, 3.294], [2.157, 3.042, 3.317], [2.137, 4.541, 1.103], [-0.101, 0.133, 5.514], [-0.015, 1.563, 7.734], [2.166, 3.067, 7.726], [2.138, 4.549, 5.521], [-0.005, 6.1, 1.104], [-0.032, 7.58, 3.297], [2.159, 9.103, 3.266], [2.163, 10.71, 1.125], [-0.0, 6.12, 5.514], [-0.033, 7.58, 7.736], [2.061, 9.164, 7.831], [2.147, 10.723, 5.526], [4.327, 0.022, 1.095], [4.352, 1.526, 3.287], [6.483, 3.084, 3.3], [6.505, 4.54, 1.113], [4.42, 0.11, 5.524], [4.335, 1.546, 7.748], [6.473, 3.1, 7.734], [6.504, 4.54, 5.506], [4.326, 6.007, 1.194], [4.359, 7.589, 3.297], [6.49, 9.178, 3.306], [6.474, 10.687, 1.119], [4.321, 6.031, 5.425], [4.34, 7.587, 7.737], [6.566, 9.264, 7.72], [6.493, 10.694, 5.493]]}}, "second_layer": {"material": "Al0.8125Ga0.1875Sb", "cell": "one special quasirandom structure of 32 atoms", "unstrained_a_by_Vegards_law_A": 6.154, "mean_strain_in_plane_percent": -0.73, "strain_along_growth_axis_percent": 0.49, "mean_tensile_stress_in_plane_GPa": -0.9, "mean_bond_lengths_A": {"Al–Sb": 2.659, "Ga–Sb": 2.646}, "band_gap_eV": {"HSE06": 1.557, "HSE06 with spin–orbit coupling": 1.359}, "HSE06_valleys_above_conduction_edge_eV": {"Δ": [0.05, 0.06, 0.0], "X": [0.1, 0.11, 0.04], "L": [0.2, 0.2, 0.09, 0.09], "Γ": [0.39]}, "splitting_of_top_two_valence_bands_from_its_parents_under_this_strain_eV": 0.062, "small_cells_own_highest_level_above_the_valence_edge_eV": -0.001, "structure_before_relaxing": {"cell_A": [[8.639, 0.0, 0.0], [0.0, 12.218, 0.0], [0.0, 0.0, 8.741]], "symbols": ["Al", "Sb", "Al", "Sb", "Al", "Sb", "Al", "Sb", "Al", "Sb", "Al", "Sb", "Al", "Sb", "Al", "Sb", "Al", "Sb", "Al", "Sb", "Ga", "Sb", "Ga", "Sb", "Al", "Sb", "Al", "Sb", "Ga", "Sb", "Al", "Sb"], "positions_A": [[0.0, 0.0, 1.093], [0.0, 1.527, 3.278], [2.16, 3.054, 3.278], [2.16, 4.582, 1.093], [0.0, 0.0, 5.463], [0.0, 1.527, 7.649], [2.16, 3.054, 7.649], [2.16, 4.582, 5.463], [0.0, 6.109, 1.093], [0.0, 7.636, 3.278], [2.16, 9.164, 3.278], [2.16, 10.691, 1.093], [0.0, 6.109, 5.463], [0.0, 7.636, 7.649], [2.16, 9.164, 7.649], [2.16, 10.691, 5.463], [4.32, 0.0, 1.093], [4.32, 1.527, 3.278], [6.48, 3.054, 3.278], [6.48, 4.582, 1.093], [4.32, 0.0, 5.463], [4.32, 1.527, 7.649], [6.48, 3.054, 7.649], [6.48, 4.582, 5.463], [4.32, 6.109, 1.093], [4.32, 7.636, 3.278], [6.48, 9.164, 3.278], [6.48, 10.691, 1.093], [4.32, 6.109, 5.463], [4.32, 7.636, 7.649], [6.48, 9.164, 7.649], [6.48, 10.691, 5.463]]}, "structure_after_relaxing": {"cell_A": [[8.639, 0.0, 0.0], [0.0, 12.218, 0.0], [0.0, 0.0, 8.745]], "symbols": ["Al", "Sb", "Al", "Sb", "Al", "Sb", "Al", "Sb", "Al", "Sb", "Al", "Sb", "Al", "Sb", "Al", "Sb", "Al", "Sb", "Al", "Sb", "Ga", "Sb", "Ga", "Sb", "Al", "Sb", "Al", "Sb", "Ga", "Sb", "Al", "Sb"], "positions_A": [[-0.003, 0.009, 1.091], [0.0, 1.525, 3.281], [2.165, 3.06, 3.284], [2.162, 4.572, 1.093], [-0.003, 0.013, 5.468], [-0.008, 1.533, 7.65], [2.164, 3.064, 7.647], [2.167, 4.584, 5.465], [-0.002, 6.111, 1.09], [-0.002, 7.631, 3.281], [2.165, 9.169, 3.284], [2.162, 10.684, 1.091], [-0.001, 6.116, 5.469], [0.0, 7.635, 7.651], [2.165, 9.17, 7.647], [2.167, 10.697, 5.468], [4.323, 0.006, 1.092], [4.32, 1.513, 3.288], [6.475, 3.058, 3.284], [6.478, 4.565, 1.085], [4.323, 0.009, 5.469], [4.326, 1.522, 7.644], [6.473, 3.059, 7.647], [6.473, 4.576, 5.475], [4.322, 6.109, 1.09], [4.322, 7.619, 3.288], [6.475, 9.168, 3.285], [6.478, 10.68, 1.093], [4.323, 6.109, 5.469], [4.32, 7.623, 7.643], [6.475, 9.169, 7.647], [6.472, 10.693, 5.466]]}}, "superlattice_before_relaxing": {"cell_A": [[8.639, 0.0, 0.0], [0.0, 12.218, 0.0], [0.0, 0.0, 35.154]], "symbols": ["Hg", "Se", "Hg", "Se", "Cd", "Se", "Cd", "Se", "Cd", "Se", "Hg", "Se", "Cd", "Se", "Cd", "Te", "Cd", "Se", "Cd", "Se", "Cd", "Se", "Cd", "Se", "Cd", "Se", "Cd", "Se", "Cd", "Te", "Cd", "Se", "Hg", "Se", "Hg", "Se", "Cd", "Se", "Cd", "Se", "Cd", "Se", "Hg", "Se", "Cd", "Se", "Cd", "Te", "Cd", "Se", "Cd", "Se", "Cd", "Se", "Cd", "Se", "Cd", "Se", "Cd", "Se", "Cd", "Te", "Cd", "Se", "Al", "Sb", "Al", "Sb", "Al", "Sb", "Al", "Sb", "Al", "Sb", "Al", "Sb", "Al", "Sb", "Al", "Sb", "Al", "Sb", "Al", "Sb", "Ga", "Sb", "Ga", "Sb", "Al", "Sb", "Al", "Sb", "Ga", "Sb", "Al", "Sb", "Al", "Sb", "Al", "Sb", "Al", "Sb", "Al", "Sb", "Al", "Sb", "Al", "Sb", "Al", "Sb", "Al", "Sb", "Al", "Sb", "Al", "Sb", "Ga", "Sb", "Ga", "Sb", "Al", "Sb", "Al", "Sb", "Ga", "Sb", "Al", "Sb"], "positions_A": [[8.632, 0.032, 1.099], [8.609, 1.541, 3.294], [2.157, 3.042, 3.317], [2.137, 4.541, 1.103], [8.538, 0.133, 5.514], [8.624, 1.563, 7.734], [2.166, 3.067, 7.726], [2.138, 4.549, 5.521], [8.634, 6.1, 1.104], [8.607, 7.58, 3.297], [2.159, 9.103, 3.266], [2.163, 10.71, 1.125], [8.639, 6.12, 5.514], [8.607, 7.58, 7.736], [2.061, 9.164, 7.831], [2.147, 10.723, 5.526], [4.327, 0.022, 1.095], [4.352, 1.526, 3.287], [6.483, 3.084, 3.3], [6.505, 4.54, 1.113], [4.42, 0.11, 5.524], [4.335, 1.546, 7.748], [6.473, 3.1, 7.734], [6.504, 4.54, 5.506], [4.326, 6.007, 1.194], [4.359, 7.589, 3.297], [6.49, 9.178, 3.306], [6.474, 10.687, 1.119], [4.321, 6.031, 5.425], [4.34, 7.587, 7.737], [6.566, 9.264, 7.72], [6.493, 10.694, 5.493], [8.632, 0.032, 9.931], [8.609, 1.541, 12.126], [2.157, 3.042, 12.149], [2.137, 4.541, 9.935], [8.538, 0.133, 14.345], [8.624, 1.563, 16.566], [2.166, 3.067, 16.558], [2.138, 4.549, 14.353], [8.634, 6.1, 9.935], [8.607, 7.58, 12.129], [2.159, 9.103, 12.097], [2.163, 10.71, 9.956], [8.639, 6.12, 14.345], [8.607, 7.58, 16.568], [2.061, 9.164, 16.663], [2.147, 10.723, 14.358], [4.327, 0.022, 9.927], [4.352, 1.526, 12.119], [6.483, 3.084, 12.132], [6.505, 4.54, 9.944], [4.42, 0.11, 14.356], [4.335, 1.546, 16.58], [6.473, 3.1, 16.566], [6.504, 4.54, 14.338], [4.326, 6.007, 10.025], [4.359, 7.589, 12.129], [6.49, 9.178, 12.138], [6.474, 10.687, 9.95], [4.321, 6.031, 14.257], [4.34, 7.587, 16.569], [6.566, 9.264, 16.552], [6.493, 10.694, 14.324], [8.636, 0.009, 18.755], [0.0, 1.525, 20.944], [2.165, 3.06, 20.947], [2.162, 4.572, 18.757], [8.636, 0.013, 23.131], [8.631, 1.533, 25.314], [2.164, 3.064, 25.31], [2.167, 4.584, 23.129], [8.638, 6.111, 18.753], [8.638, 7.631, 20.945], [2.165, 9.169, 20.948], [2.162, 10.684, 18.754], [8.638, 6.116, 23.133], [0.0, 7.635, 25.314], [2.165, 9.17, 25.31], [2.167, 10.697, 23.131], [4.323, 0.006, 18.755], [4.32, 1.513, 20.951], [6.475, 3.058, 20.947], [6.478, 4.565, 18.748], [4.323, 0.009, 23.132], [4.326, 1.522, 25.308], [6.473, 3.059, 25.31], [6.473, 4.576, 23.138], [4.322, 6.109, 18.753], [4.322, 7.619, 20.952], [6.475, 9.168, 20.948], [6.478, 10.68, 18.757], [4.323, 6.109, 23.132], [4.32, 7.623, 25.307], [6.475, 9.169, 25.31], [6.472, 10.693, 23.129], [8.636, 0.009, 27.5], [0.0, 1.525, 29.69], [2.165, 3.06, 29.693], [2.162, 4.572, 27.502], [8.636, 0.013, 31.876], [8.631, 1.533, 34.059], [2.164, 3.064, 34.056], [2.167, 4.584, 31.874], [8.638, 6.111, 27.499], [8.638, 7.631, 29.69], [2.165, 9.169, 29.693], [2.162, 10.684, 27.5], [8.638, 6.116, 31.878], [0.0, 7.635, 34.059], [2.165, 9.17, 34.056], [2.167, 10.697, 31.876], [4.323, 0.006, 27.501], [4.32, 1.513, 29.697], [6.475, 3.058, 29.692], [6.478, 4.565, 27.493], [4.323, 0.009, 31.878], [4.326, 1.522, 34.053], [6.473, 3.059, 34.056], [6.473, 4.576, 31.883], [4.322, 6.109, 27.499], [4.322, 7.619, 29.697], [6.475, 9.168, 29.693], [6.478, 10.68, 27.502], [4.323, 6.109, 31.878], [4.32, 7.623, 34.052], [6.475, 9.169, 34.056], [6.472, 10.693, 31.874]]}, "superlattice_after_relaxing": {"cell_A": [[8.639, 0.0, 0.0], [0.0, 12.218, 0.0], [0.0, 0.0, 35.154]], "symbols": ["Hg", "Se", "Hg", "Se", "Cd", "Se", "Cd", "Se", "Cd", "Se", "Hg", "Se", "Cd", "Se", "Cd", "Te", "Cd", "Se", "Cd", "Se", "Cd", "Se", "Cd", "Se", "Cd", "Se", "Cd", "Se", "Cd", "Te", "Cd", "Se", "Hg", "Se", "Hg", "Se", "Cd", "Se", "Cd", "Se", "Cd", "Se", "Hg", "Se", "Cd", "Se", "Cd", "Te", "Cd", "Se", "Cd", "Se", "Cd", "Se", "Cd", "Se", "Cd", "Se", "Cd", "Se", "Cd", "Te", "Cd", "Se", "Al", "Sb", "Al", "Sb", "Al", "Sb", "Al", "Sb", "Al", "Sb", "Al", "Sb", "Al", "Sb", "Al", "Sb", "Al", "Sb", "Al", "Sb", "Ga", "Sb", "Ga", "Sb", "Al", "Sb", "Al", "Sb", "Ga", "Sb", "Al", "Sb", "Al", "Sb", "Al", "Sb", "Al", "Sb", "Al", "Sb", "Al", "Sb", "Al", "Sb", "Al", "Sb", "Al", "Sb", "Al", "Sb", "Al", "Sb", "Ga", "Sb", "Ga", "Sb", "Al", "Sb", "Al", "Sb", "Ga", "Sb", "Al", "Sb"], "positions_A": [[8.632, 0.028, 0.823], [8.583, 1.301, 3.243], [2.135, 2.759, 3.29], [2.165, 4.426, 1.093], [8.541, -0.055, 5.497], [8.627, 1.357, 7.731], [2.169, 2.866, 7.691], [2.14, 4.329, 5.473], [8.631, 6.025, 0.992], [8.603, 7.342, 3.313], [2.156, 8.849, 3.2], [2.154, 10.537, 1.062], [8.641, 5.9, 5.538], [8.609, 7.377, 7.747], [2.065, 8.967, 7.762], [2.144, 10.517, 5.448], [4.334, -0.103, 1.043], [4.37, 1.323, 3.303], [6.493, 2.896, 3.212], [6.481, 4.419, 1.023], [4.419, -0.098, 5.54], [4.336, 1.338, 7.762], [6.474, 2.897, 7.697], [6.506, 4.322, 5.455], [4.336, 6.021, 0.969], [4.368, 7.364, 3.259], [6.497, 8.945, 3.285], [6.494, 10.516, 1.098], [4.324, 5.813, 5.396], [4.339, 7.374, 7.712], [6.561, 9.057, 7.681], [6.498, 10.493, 5.458], [8.631, -0.165, 9.943], [8.611, 1.33, 12.152], [2.158, 2.839, 12.104], [2.143, 4.344, 9.906], [8.548, -0.087, 14.38], [8.624, 1.41, 16.618], [2.166, 3.007, 16.651], [2.142, 4.323, 14.332], [8.634, 5.899, 9.954], [8.612, 7.368, 12.16], [2.16, 8.908, 12.053], [2.16, 10.499, 9.911], [8.64, 5.879, 14.369], [8.608, 7.428, 16.596], [2.055, 9.089, 16.769], [2.143, 10.492, 14.344], [4.328, -0.186, 9.946], [4.349, 1.312, 12.145], [6.481, 2.871, 12.102], [6.504, 4.334, 9.92], [4.413, -0.126, 14.379], [4.334, 1.398, 16.603], [6.472, 3.039, 16.674], [6.502, 4.312, 14.327], [4.331, 5.819, 10.023], [4.356, 7.377, 12.149], [6.491, 8.962, 12.101], [6.476, 10.477, 9.922], [4.323, 5.803, 14.28], [4.34, 7.468, 16.558], [6.57, 9.198, 16.617], [6.498, 10.485, 14.288], [8.634, 0.19, 18.731], [0.001, 1.707, 20.931], [2.156, 3.245, 21.002], [2.14, 4.721, 18.811], [8.635, 0.192, 23.119], [8.629, 1.726, 25.298], [2.161, 3.257, 25.349], [2.165, 4.781, 23.169], [8.631, 6.257, 18.731], [8.64, 7.832, 20.899], [2.158, 9.383, 21.002], [2.149, 10.893, 18.828], [8.637, 6.314, 23.105], [-0.001, 7.824, 25.303], [2.164, 9.357, 25.362], [2.166, 10.885, 23.19], [4.326, 0.164, 18.707], [4.316, 1.701, 20.911], [6.48, 3.232, 21.024], [6.496, 4.719, 18.848], [4.321, 0.198, 23.108], [4.322, 1.711, 25.297], [6.468, 3.252, 25.352], [6.471, 4.773, 23.186], [4.323, 6.187, 18.852], [4.315, 7.83, 20.951], [6.478, 9.374, 20.971], [6.491, 10.88, 18.787], [4.321, 6.309, 23.132], [4.319, 7.813, 25.315], [6.473, 9.36, 25.352], [6.47, 10.876, 23.165], [8.636, 0.202, 27.48], [-0.0, 1.719, 29.664], [2.164, 3.254, 29.749], [2.159, 4.762, 27.548], [8.64, 0.18, 31.819], [8.653, 1.776, 33.933], [2.205, 3.25, 34.137], [2.173, 4.784, 31.943], [8.637, 6.304, 27.493], [8.636, 7.821, 29.684], [2.161, 9.361, 29.743], [2.158, 10.877, 27.546], [8.644, 6.324, 31.881], [0.005, 7.819, 34.057], [2.17, 9.325, 34.125], [2.172, 10.878, 31.943], [4.322, 0.196, 27.493], [4.319, 1.708, 29.686], [6.474, 3.251, 29.734], [6.478, 4.757, 27.533], [4.319, 0.203, 31.858], [4.309, 1.654, 34.06], [6.436, 3.182, 34.034], [6.468, 4.79, 31.92], [4.32, 6.296, 27.498], [4.322, 7.823, 29.677], [6.478, 9.367, 29.754], [6.479, 10.872, 27.547], [4.317, 6.328, 31.851], [4.318, 7.8, 34.03], [6.474, 9.314, 34.143], [6.468, 10.88, 31.961]]}, "run_times": ["r²SCAN+rVV10 relaxation of a strained layer in VASP, 2 runs (32 atoms): 1,192 to 1,825 s each on 16 vCPUs (AMD EPYC).", "r²SCAN and HSE06 levels of a strained layer in VASP, 2 runs (32 atoms): 831 to 1,708 s each on 16 vCPUs (AMD EPYC).", "r²SCAN levels of a strained layer, without and with spin–orbit coupling, in VASP, 2 runs (32 atoms): 388 to 1,972 s each on 16 vCPUs (AMD EPYC).", "r²SCAN relaxation of the superlattice in VASP (128 atoms): 3,801 s on 60 vCPUs (AMD EPYC)."]}